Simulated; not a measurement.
{"formula": "CsPr(SO4)2", "space_group": "Pnna", "property": "Bader charges", "method": {"name": "r²SCAN, with Bader's analysis of the density", "program": "our DFT code", "known_error": "In our tests on ten compounds of lanthanides with 4f in the core, our DFT code's charge on the lanthanide was 0.03 to 0.08 e higher than VASP's, and no other element's differed by more."}, "notes": ["A Bader charge is not an oxidation state: in a salt it's usually smaller, and in an alloy it also counts how the atoms share the space.", "Our own script averages the atoms' charges, and gives any maximum of the density on a bond between two like atoms of a non-metal or metalloid to those atoms.", "The remaining notes are on the crystal's structure and ground state.", "Pr is calculated as trivalent, with its 4f electrons held in the core, so their moment and levels are left out. Its PAW file is pslibrary's, regenerated with an added f projector that was set by agreement with VASP.", "Pr's filled 4f level can really lie above the anions' bands, and narrow the gap greatly.", "The gap in r²SCAN is usually too narrow, unless a real 4f level lies inside it."], "structure": {"cell": {"a": 9.636, "b": 14.142, "c": 5.493}, "sites": [["Cs", "4d", 0.0771, 0.25, 0.25], ["Pr", "4c", 0.25, 0, 0.6768], ["S", "8e", 0.0856, 0.5851, 0.2629], ["O", "8e", 0.0619, 0.1138, 0.776], ["O", "8e", 0.0956, 0.0166, 0.3033], ["O", "8e", 0.1523, 0.6025, 0.5008], ["O", "8e", 0.1576, 0.6387, 0.0672]], "relaxed_in": "r²SCAN", "starting_structure": "a measured one from the Crystallography Open Database"}, "values": {"mean_charges_e": {"Cs": 0.93, "Pr": 2.39, "S": 4.07, "O": -1.43}, "mean_basin_volumes_Å3": {"Cs": 34.6, "Pr": 16.9, "S": 3.4, "O": 15.6}}, "ground_state": {"method": "r²SCAN", "program": "our DFT code", "energy_above_hull_meV_per_atom": 0, "magnetic_order_without_4f_moments": "none"}, "run_times": {"this_property": ["Our DFT code, r²SCAN single point with Bader charges (48 atoms, 60 k-points): 50 s on 16 vCPUs (AMD EPYC)."]}}